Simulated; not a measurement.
{"formula": "BaSrAuO3", "space_group": "C2/m", "property": "Bader charges", "method": {"name": "r²SCAN, with Bader's analysis of the density", "program": "our DFT code", "known_error": "In our tests on over 100 crystals, our DFT code's and VASP's mean charges of an element differed by 0.01 e in the median, and by about 0.3 e at most, in perchlorates, where our DFT code's match a calculation with all the electrons."}, "notes": ["Sites are numbered by element in the order of the structure's list, and are given only where an element's atoms differ by 0.05 e or more.", "A Bader charge is not an oxidation state: in a salt it's usually smaller, and in an alloy it also counts how the atoms share the space.", "Our own script averages the atoms' charges, and gives any maximum of the density on a bond between two like atoms of a non-metal or metalloid to those atoms.", "The values leave out spin–orbit coupling.", "The remaining notes are on the crystal's structure and ground state.", "The ground state leaves out spin–orbit coupling, which may narrow its gap.", "r²SCAN can choose the wrong magnetic order, or give one to a crystal that really has none."], "caution": "The crystal's structure or ground state is in some doubt; see the notes after the results.", "structure": {"cell": {"a": 13.445, "b": 4.377, "c": 7.283, "beta": 105.53}, "sites": [["Ba", "4i", 0.1453, 0, 0.0747], ["Sr", "4i", 0.1467, 0, 0.5709], ["Au", "4i", 0.4982, 0, 0.7342], ["O", "4i", 0.0005, 0, 0.2682], ["O", "4i", 0.3375, 0, 0.6582], ["O", "4i", 0.3421, 0, 0.1844]], "relaxed_in": "r²SCAN", "starting_structure": "a calculated one from the Alexandria database"}, "values": {"mean_charges_e": {"Ba": 1.52, "Sr": 1.59, "Au": 0.61, "O": -1.24}, "charges_of_unlike_sites_e": {"O1": -1.16, "O2": -1.29, "O3": -1.27}, "mean_basin_volumes_Å3": {"Ba": 23.6, "Sr": 16.9, "Au": 19.5, "O": 14.4}}, "ground_state": {"method": "r²SCAN", "program": "our DFT code", "energy_above_hull_meV_per_atom": 78, "magnetic_order": "antiferromagnetic", "kind_of_order_is_decided_in_this_method": false}, "notes_on_the_results": {"notes": ["The remaining notes are on the crystal's structure and ground state.", "The magnetic order is undecided, since the lowest states are too close to rank with confidence.", "In r²SCAN, a gap as narrow as this crystal's is often half the real one, or less."]}, "run_times": {"this_property": ["Our DFT code, r²SCAN single point with Bader charges (24 atoms, 256 k-points, spin-polarised): 4.7 min on 16 vCPUs (AMD EPYC)."]}}